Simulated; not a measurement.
{"formula": "Ba2SiO4", "space_group": "Pnma", "property": "Seebeck coefficient against doping and temperature", "of": {"carriers": "holes"}, "method": {"name": "Boltzmann equation at a constant relaxation time, on HSE06's bands with spin–orbit coupling, as our own script fitted them to its levels and r²SCAN's", "program": "The DFT code and BoltzTraP2 26.3.1", "known_error": "In our only tests with gaps over 1 eV in r²SCAN, on three oxides and TiCoSb, whose gaps reach 2.2 eV, it fell short of all 14 measured coefficients, typically by a third."}, "notes": ["BoltzTraP2 interpolated the bands from 182 k-points that symmetry leaves distinct, and misses further points near the edges by about 2 meV.", "Each mass is that of one parabolic band with as many holes and the same conductivity or Seebeck coefficient.", "The values without an axis are for grains of all orientations side by side.", "While one sign of carrier conducts, the coefficient depends on how the relaxation time changes with energy, and not on its length. The second set of values has scattering in proportion to the density of states, which in doped crystals missed measurements by more, nearly always falling short, and sometimes had the wrong sign.", "Doping only moves the Fermi level in the static crystal's bands, which is crude at 10²¹ per cm³. Phonon drag and polarons are left out, and whether the crystal can be so doped or so heated isn't calculated.", "The remaining notes are on the crystal's structure and ground state.", "The gap in r²SCAN is typically 20 to 30% too narrow, by our tests."], "caution": "Some of these results are doubtful; see the notes after them.", "values": {"net_doping_per_cm3": [1e+18, 1e+19, 1e+20, 1e+21], "seebeck_coefficient_microvolt_per_K": {"300 K": [758, 559, 361, 161], "600 K": [808, 610, 411, 212], "900 K": [836, 637, 439, 239]}, "seebeck_coefficient_with_scattering_by_density_of_states_microvolt_per_K": {"300 K": [750, 552, 354, 156], "600 K": [792, 593, 394, 193], "900 K": [815, 617, 418, 217]}, "seebeck_coefficient_by_axis_microvolt_per_K": {"a": {"300 K": [760, 561, 363, 162], "600 K": [805, 606, 408, 207], "900 K": [827, 629, 430, 230]}, "b": {"300 K": [755, 556, 358, 162], "600 K": [821, 623, 425, 228], "900 K": [862, 664, 465, 268]}, "c": {"300 K": [733, 535, 337, 141], "600 K": [824, 626, 429, 238], "900 K": [879, 681, 483, 288]}}, "conductivity_over_relaxation_time_1e18_per_ohm_m_s": {"300 K": [0.0075, 0.075, 0.74, 7.1], "600 K": [0.0062, 0.062, 0.61, 5.9], "900 K": [0.0049, 0.049, 0.48, 4.6]}, "conductivity_over_relaxation_time_by_axis_1e18_per_ohm_m_s": {"a": {"300 K": [0.018, 0.18, 1.8, 17], "600 K": [0.015, 0.15, 1.5, 14], "900 K": [0.011, 0.11, 1.1, 11]}, "b": {"300 K": [0.0032, 0.032, 0.32, 3.0], "600 K": [0.0028, 0.028, 0.28, 2.7], "900 K": [0.0024, 0.024, 0.24, 2.3]}, "c": {"300 K": [0.0011, 0.011, 0.11, 0.91], "600 K": [0.00083, 0.0083, 0.083, 0.79], "900 K": [0.00076, 0.0076, 0.076, 0.74]}}, "fermi_level_below_the_valence_band_top_eV": {"300 K": [-0.17, -0.11, -0.05, 0.02], "600 K": [-0.39, -0.27, -0.15, -0.02], "900 K": [-0.63, -0.45, -0.27, -0.08]}, "conductivity_mass_in_electron_masses": {"300 K": [3.8, 3.8, 3.8, 4.0], "600 K": [4.6, 4.6, 4.6, 4.8], "900 K": [5.8, 5.8, 5.8, 6.1]}, "seebeck_mass_in_electron_masses": {"300 K": [7.7, 7.7, 7.7, 6.8], "600 K": [5.7, 5.7, 5.7, 5.3], "900 K": [4.7, 4.7, 4.7, 4.5]}, "highest_power_factor_over_relaxation_time_1e10_W_per_m_K2_s": {"300 K": 19, "600 K": 26, "900 K": 26}, "doping_at_that_power_factor_per_cm3": {"300 K": 8e+20, "600 K": 1e+21, "900 K": 1e+21}, "seebeck_coefficient_at_that_power_factor_microvolt_per_K": {"300 K": 181, "600 K": 212, "900 K": 239}, "gap_of_these_bands_eV": 6.42}, "structure": {"cell": {"a": 7.521, "b": 5.802, "c": 10.257}, "sites": [["Ba", "4c", 0.0086, 0.25, 0.1943], ["Ba", "4c", 0.339, 0.25, 0.9155], ["Si", "4c", 0.272, 0.25, 0.5794], ["O", "4c", 0.1941, 0.25, 0.4291], ["O", "4c", 0.4885, 0.25, 0.584], ["O", "8d", 0.1928, 0.0189, 0.6498]], "relaxed_in": "r²SCAN", "starting_structure": "a guess, made by putting other elements into another crystal's structure, and relaxing or resizing it with learned potentials"}, "ground_state": {"method": "r²SCAN", "program": "dft", "energy_above_hull_meV_per_atom": 0, "magnetic_order": "none"}, "notes_on_the_results": {"notes": ["The bands are r²SCAN's, corrected by a fit to HSE06's own levels at 48 k-points. Near the edges the fit misses a point that is left out of it by about 16 meV, on average.", "The bands have a gap of 6.42 eV, against a gap of 5.40 eV in r²SCAN with spin–orbit coupling.", "Within 0.3 eV of their top, the valence bands have maxima at Γ (one valley), at a point near k = (0, 0.33, 0.5) (2 valleys, 0.01 eV lower), at the zone-boundary point k = (0, 0.5, 0) (one valley, shared by 2 bands, 0.08 eV lower), at Γ (one valley, 0.14 eV lower) and further off at other points. Here k is in the reciprocal axes of the conventional cell. Near the conduction band's bottom the fit misses one of HSE06's own levels by 63 meV. Valleys with a barrier of under 15 meV between them count as one.", "The highest power factor is sought among the dopings of 10¹⁷ to 10²¹ per cm³ that give the coefficient the carriers' own sign, and leave the Fermi level within 0.5 eV of the gap. At 600 and 900 K it is still rising at one of those limits.", "The remaining notes are on the crystal's structure and ground state.", "The crystal's relaxation began in space group P2_1/c with 28 atoms in the primitive cell, and ended within 0.03 Å of the higher symmetry of space group Pnma."]}, "run_times": {"this_property": ["r²SCAN+SOC single point with band energies, 7 runs (28 atoms, 24 k-points): from 14 s (bands at 11 k-points) to 66 s (bands at 57 k-points) on 16 vCPUs, summing to 4.2 min.", "Gaussian-process model of a hybrid's correction to the bands, 4 runs: 2 to 3 s each on 4 vCPUs (AMD EPYC), summing to 10 s.", "HSE06+SOC single point with band energies, 6 runs (28 atoms, 12 k-points, light settings): from 1.8 min (bands at 6 k-points) to 3.1 min (bands at 9 k-points) on 32 vCPUs (Intel Xeon), summing to 15 min.", "BoltzTraP2, band interpolation and Boltzmann transport (28 atoms, 30 bands, 182 irreducible k-points): 9 s on 4 vCPUs (AMD EPYC).", "BoltzTraP2, band interpolation and search for valleys (28 atoms, 30 bands, 182 irreducible k-points): 4 s on 4 vCPUs (AMD EPYC).", "Together these used 9.0 vCPU-hours."]}}